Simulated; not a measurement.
{"formula": "Ca3GeSe4", "space_group": "Pmm2", "property": "barrier to an ion's migration", "of": {"ion": "Ca", "charge": 2, "mechanism": "vacancy", "path": "the easiest"}, "method": {"name": "HSE06 in a supercell, on paths from nudged elastic bands in the learned potential PET-MAD", "program": "The DFT code, with UPET 0.3.1 and ASE 3.30 for the paths", "known_error": "In our tests on 21 barriers of charged defects in insulators, nearly all of them vacancies, HSE06 missed the measured one by 0.16 eV on average and was too low in 17, where r²SCAN missed by 0.13 eV."}, "notes": ["The barrier is the least energy, above the lowest form of one isolated vacancy, at which the hops that were found join into an endless path. The energy to make the vacancy, its binding to other defects, and zero-point motion are left out.", "The potential's own figures come from structures that the learned potential PET-MAD relaxed and DFT didn't. The potential was trained on r²SCAN, and has no notion of charge.", "HSE06 samples the supercell's whole zone with one special k-point.", "Within one search, any second potential only recalculates the energies, with no atom moved, and its figures aren't given here.", "An element's sites are numbered in the order in which the structure lists them.", "The search follows a limited number of forms and hops, and can miss a lower path.", "Fixed settings of the search for hops, unless a run says otherwise: BFGS relaxes the defect's forms to 0.015 eV/Å or for 150 steps, whichever comes first. Each hop is first relaxed halfway along, in up to 5 of the roomiest ways past the atoms in between. Only hops that may bear on a barrier, and a few more, get a band, by one of those ways. Another way gets one only if its middle lies below that band's top, so a lower way can be missed. A band starts with 5 to 9 images between its ends, and has springs of 1 eV/Å² and the improved tangent. FIRE moves it to 0.3 eV/Å or for 25 steps, and then, with its top image climbing and looser limits for the others, to 0.04 eV/Å or for 80 steps. A band that passes a resting place is split there. A top image that hasn't settled is then moved on its own, by BFGS. A hop is given up if its ends relax to other places, if over 0.12 eV/Å is left on its top image, or if an atom jumps over 2.2 Å between images. In a larger cell BFGS relaxes each form and saddle to 0.01 eV/Å or for 110 steps, with a saddle kept from moving along its unstable mode, or along its band if none is found. It counts as lost there if its fastest atom's distance to one of its 4 nearest neighbours changes by over 0.3 Å. Any band still running 120 minutes into the search is stopped, and so is any relaxation at 180 minutes.", "Fixed settings of the denser bands in PET-MAD: up to 12 hops that still have no saddle, and may decide the easiest path or the barrier that was asked for, get such bands from two starts, and keep the lower. Those have 7 to 35 images between their ends, whatever number the run has set, and springs of 5 eV/Å². FIRE moves them whole for up to 250 steps, and only then do their top images climb, by BFGS. They are given up 220 minutes into the search, and in this potential the search's other two limits on time are 180 minutes longer than usual.", "Fixed settings of DFT's correction of a hop: it takes up to 10 quasi-Newton steps, which start from the potential's force constants and move no atom over 0.2 Å. They end once the next is predicted to change the energy by under 0.02 eV, or 0.06 after the last that is allowed, and that change is added. A saddle whose first forces reach 0.15 eV/Å (rms) is also tested by a step off it, if any step is left. HSE06 takes its own such steps after the semilocal functional's, from that one's geometry and force constants wherever it has settled the cell.", "The remaining notes are on the crystal's structure and ground state.", "The gap in r²SCAN+rVV10 is typically 20 to 30% too narrow, by our tests."], "caution": "Some of these results are doubtful; see the notes after them.", "structure": {"cell": {"a": 4.109, "b": 11.747, "c": 4.18}, "sites": [["Ca", "1a", 0, 0, 0], ["Ca", "2h", 0.5, 0.2519, 0.4945], ["Ge", "1b", 0, 0.5, 0.0365], ["Se", "1c", 0.5, 0, 0.4998], ["Se", "1d", 0.5, 0.5, 0.4382], ["Se", "2g", 0, 0.2538, 0.9961]], "relaxed_in": "r²SCAN+rVV10", "starting_structure": "a calculated one from the Open Quantum Materials Database"}, "values": {"barrier_eV": 1.26, "path_crosses_the_crystal": "along c", "hops_calculated_in_DFT": [{"between": "Ca2 and Ca2", "length_Å": 4.18, "direction": "along c", "saddle_above_the_lowest_form_eV": 1.26}, {"between": "Ca2 and Ca2", "length_Å": 4.11, "direction": "along a", "saddle_above_the_lowest_form_eV": 1.42}], "energy_above_the_lowest_form_eV": {"Ca2": 0.0, "Ca1": 0.08}, "neighbours_of_the_moving_ion": {"at_the_limiting_saddle": "3 Se at 2.67 to 2.80 Å and 2 Ge at 3.28 Å", "nearest_other_atom_there": "Se at 3.33 Å", "nearest_Se_there_had_they_not_moved": "2.31 to 2.65 Å", "nearest_Se_when_it_is_on_its_lattice_site": "6 at 2.92 to 2.96 Å"}, "by_the_learned_potential_alone": {"barrier_without_size_correction_eV": null, "energies_along_the_limiting_hop_without_size_correction_eV": [0.15, 0.16, 0.07, 0.1, 0.04, 0.41, 1.14, 1.36, 1.35, 1.35, 1.17, 0.42, 0.02, 0.1, 0.2, 0.18, 0.15], "limiting_hop_bows_by_Å": 1.1}}, "ground_state": {"method": "r²SCAN+rVV10", "program": "dft", "energy_above_hull_meV_per_atom": 36, "magnetic_order": "none"}, "notes_on_the_results": {"notes": ["The supercell has 64 atoms and repeats every 11.7 Å, with the crystal's lattice held. The vacancy is made by removing Ca²⁺, against a uniform background charge, so no polaron goes with it. The lattice is r²SCAN+rVV10's, and HSE06's own could give another barrier. Nothing is added to HSE06 for the dispersion forces that the ground state's method has. The potential has no notion of charge, so its own energies may be those of another charge.", "As the potential relaxes it in this supercell, without DFT, the vacancy is lowest at Ca1. It is 0.15 eV higher at Ca2.", "The potential's figures are counted from its own lowest form, which it puts 0.15 eV below the one that is lowest in HSE06.", "The path passes a resting place that DFT didn't calculate, and that the potential, on a structure that it alone relaxed, puts within 0.04 eV of the lowest form. If DFT had it lower than that form, the barrier would be higher by the difference.", "The barrier isn't corrected for the strain between the defect and its periodic copies, which is often worth 0.1 eV. The potential's correction, from a cell of 256 atoms (20.2 Å), wasn't applied, since the potential misses HSE06's energy for a form or saddle here by over 0.2 eV. With the larger cell's energies, the potential's own barrier would go from 1.36 to 1.48 eV. No elastic band was run there, and its forms and saddles were only relaxed again, so one of them may have turned into another. By a sum over point charges, the charge's interaction with its copies makes the barrier too high by about 0.4 eV divided by the static permittivity, which wasn't calculated.", "In the potential, and before any correction for the cell's size, the limiting hop has a resting place on the way, 1.34 eV below the saddle.", "For comparison, r²SCAN+rVV10 by the DFT code puts the limiting saddle 1.29 eV above the same form of the vacancy, in the same supercell, where HSE06 has 1.26.", "On the vacancy and the saddle as r²SCAN+rVV10 had relaxed them, HSE06 found forces of 0.04 and 0.03 eV/Å (rms), for which the change from relaxing, under 0.02 eV, was only estimated.", "Of 10 candidate hops, the potential has a finished band for 9. The search dropped 1 of the 10 beforehand, for lying over about 5 eV halfway or for sliding to another resting place. With no correction for the cell's size, it has the limiting hop's top at 1.36 eV. The lowest hops that this calculation left to the potential are one from Ca2 to Ca1, of 4.15 Å along ⟨212⟩, with its top at 1.87 eV; one from Ca1 to Ca1, of 4.11 Å along a, at 1.92 eV; one from Ca2 to Ca1, of 4.18 Å along ⟨212⟩, at 1.94 eV.", "HSE06's barrier was sought only for the easiest path. In the semilocal functional, the easiest path takes 1.29 eV, and joining hops into one network in all three directions takes 3.57 eV, by a calculation that rests partly on structures which only the potential relaxed. The search tries no hop longer than 6.3 Å, and the 3.57 eV hop is nearly that long, so it may have missed a lower path. The 3.57 eV is by Ca's own sites alone, and a path by way of Ge's is probably lower.", "The potential's own barrier has no value, since the vacancy's forms shift against each other by 0.35 eV between supercells of 64 and 256 atoms. Taken as they stand, its energies give 1.36 eV in this supercell.", "The remaining notes are on the crystal's structure and ground state.", "The crystal's relaxation began in space group Pm with 8 atoms in the primitive cell, and ended within 0.03 Å of the higher symmetry of space group Pmm2."]}, "run_times": {"this_property": ["HSE06 single point, 6 runs: from 15 s (8 atoms, 36 k-points) to 1.7 min (63 atoms, 1 k-point, charged cell) on 16 vCPUs (AMD EPYC), summing to 7.0 min.", "r²SCAN+rVV10 single point, 13 runs: from 11 s (8 atoms, 36 k-points) to 52 s (63 atoms, 1 k-point, charged cell) on 4 vCPUs, summing to 8.3 min.", "The learned potential PET-MAD, relaxations and nudged elastic bands for a vacancy's hops, then single points of the smaller cell in PET-OMat (63 atoms, at least 9 paths, minima and saddles relaxed again with 255 atoms): 13 min on 16 vCPUs (AMD EPYC).", "The learned potential PET-MAD, finite-difference Hessian to precondition DFT's steps, 4 runs (63 atoms): 43 to 48 s each on 4 vCPUs (AMD EPYC), summing to 3.0 min.", "Together these used 6.2 vCPU-hours."]}}